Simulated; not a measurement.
{"formula": "RbCoVCl6", "space_group": "C2", "property": "band gap", "method": {"name": "HSE06, without phonons or spin–orbit coupling", "program": "dft", "known_error": "In our tests on 44 magnetic insulators of 3d metals, HSE06 missed the measured gap, mostly an edge of absorption, by 0.7 eV on average, and was usually too wide."}, "notes": ["The least direct gap is taken within one spin.", "Excitations within a partly filled d shell can absorb light far below this gap.", "Coordinates of k are in the reciprocal axes of the conventional cell.", "The remaining notes are on the crystal's structure and ground state.", "The crystal's structure is within 0.1 Å of space group P312.", "r²SCAN+U+rVV10 can choose the wrong magnetic order, or give one to a crystal that really has none.", "With a U, an order of the d orbitals can distort a crystal far more than it really does."], "caution": "The crystal's structure or ground state is in some doubt; see the notes after the results.", "values": {"band_gap_eV": 2.95, "gap_type": "indirect", "valence_top_at": "zone-boundary point k = (0.5, 0.5, −0.5)", "conduction_bottom_at": "zone-boundary point k = (0, 1, 0)", "least_direct_gap_eV": 3.03, "least_direct_gap_at": "zone-boundary point k = (0.5, 0.5, −0.5)", "sizes_of_the_largest_moments_within_atomic_spheres_μB": {"Co": 2.68, "V": 1.75}}, "structure": {"cell": {"a": 6.265, "b": 10.844, "c": 7.261, "beta": 90.53}, "sites": [["Rb", "2a", 0, 0, 0], ["Co", "2b", 0, 0.6675, 0.5], ["V", "2b", 0, 0.3326, 0.5], ["Cl", "4c", 0.1226, 0.4977, 0.6937], ["Cl", "4c", 0.1795, 0.1877, 0.691], ["Cl", "4c", 0.187, 0.8189, 0.6886]], "relaxed_in": "r²SCAN+U+rVV10 (U = 2.3 eV on Co and 1 eV on V)", "starting_structure": "a calculated one from the Alexandria database"}, "ground_state": {"method": "r²SCAN+U+rVV10", "program": "dft", "energy_above_hull_meV_per_atom": 32, "band_gap_eV": 1.48, "magnetic_order": "ferrimagnetic", "kind_of_order_is_decided_in_this_method": false}, "notes_on_the_results": {"notes": ["Both edges belong to the minority spin.", "The remaining notes are on the crystal's structure and ground state.", "The crystal's relaxation began in space group P312 with 9 atoms in the primitive cell, and didn't keep that symmetry.", "The magnetic order is undecided, since the lowest states are too close to rank with confidence."]}, "run_times": {"this_property": ["HSE06 single point with band energies (9 atoms, 32 k-points, bands at 2 k-points, spin-polarised): 57 s on 16 vCPUs (Intel Xeon)."]}}